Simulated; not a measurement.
{"formula": "TlMg2In2Cl7", "space_group": "C2/m", "property": "Bader charges", "method": {"name": "r²SCAN+rVV10, with Bader's analysis of the density", "program": "our DFT code", "known_error": "In our tests on over 100 crystals, our DFT code's and VASP's mean charges of an element differed by 0.01 e in the median, and by about 0.3 e at most, in perchlorates, where our DFT code's match a calculation with all the electrons."}, "notes": ["A Bader charge is not an oxidation state: in a salt it's usually smaller, and in an alloy it also counts how the atoms share the space.", "Our own script averages the atoms' charges, and gives any maximum of the density on a bond between two like atoms of a non-metal or metalloid to those atoms.", "The values leave out spin–orbit coupling.", "The remaining notes are on the crystal's structure and ground state.", "Without spin–orbit coupling, the gap in r²SCAN+rVV10 of a halide of Tl or Pb is typically about 10% too narrow.", "With spin–orbit coupling a gap in r²SCAN+rVV10 is usually too narrow, so it needn't be nearer the real one than the gap without."], "values": {"mean_charges_e": {"Tl": 0.8, "Mg": 1.74, "In": 0.81, "Cl": -0.84}, "mean_basin_volumes_Å3": {"Tl": 29.7, "Mg": 5.3, "In": 32.3, "Cl": 29.4}}, "structure": {"cell": {"a": 6.991, "b": 6.967, "c": 12.993, "beta": 100.86}, "sites": [["Tl", "2a", 0, 0, 0], ["Mg", "4i", 0.4289, 0, 0.8037], ["In", "4i", 0.182, 0, 0.3716], ["Cl", "2b", 0, 0.5, 0], ["Cl", "4i", 0.3783, 0, 0.6118], ["Cl", "8j", 0.1855, 0.2519, 0.809]], "relaxed_in": "r²SCAN+rVV10", "starting_structure": "a calculated one from the Alexandria database"}, "ground_state": {"method": "r²SCAN+rVV10", "program": "our DFT code", "energy_above_hull_meV_per_atom": 29, "magnetic_order": "none"}, "run_times": {"this_property": ["Our DFT code, r²SCAN+rVV10 single point with Bader charges (12 atoms, 147 k-points): 13 s on 16 vCPUs (Intel Xeon)."]}}